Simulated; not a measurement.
{"formula": "NbW2Mo3", "space_group": "Imma", "property": "optical response and colour of a metal", "method": {"name": "r²SCAN", "program": "dft", "known_error": "In our tests on 21 metals, its reflectance near 633 nm missed the measured one by 4 percentage points in the median, but by 19 to 28 in copper, TiN and AuAl₂, and in an earlier test by 38 in VN."}, "notes": ["The spectrum is that of independent particles, without local fields or spin–orbit coupling. The free electrons' damping isn't calculated, but taken as 0.1 eV. The transitions between bands are smeared by 0.1 eV, and their lifetimes, which would smooth peaks and dips, are left out.", "A reflectance is a flat surface's at normal incidence, and the colour is that of its mirror reflection in daylight. They and ε are means over polarisations. The film is free-standing and has that mean ε, and the sunlight is AM1.5G. The sphere is far smaller than the wavelength, and a value for a range is a mean over photon energy.", "The lowest plasmon is taken as the first energy at which ε₁ rises through zero with an ε₂ under 2, or under 5 if that zero is sharp. The strongest peak of energy loss can lie far higher. Over 8 eV ε₁ often grazes zero, so the plasmon can be many eV wide, and another zero could have counted. Its energy hasn't been tested against measurement."], "structure": {"cell": {"a": 4.501, "b": 8.977, "c": 9.542}, "sites": [["Nb", "4e", 0, 0.25, 0.1649], ["W", "4e", 0, 0.25, 0.5028], ["W", "4e", 0, 0.25, 0.833], ["Mo", "4a", 0, 0, 0], ["Mo", "8h", 0, 0.0027, 0.6659]], "relaxed_in": "r²SCAN", "starting_structure": "a calculated one from the Alexandria database"}, "values": {"unscreened_plasma_energy_of_free_electrons_eV": 7.27, "least_unscreened_plasma_energy_over_polarisations_eV": 7.16, "polarisation_of_plasmon_and_onset": "none, as they are those of the mean ε", "lowest_plasmon_eV": 10.82, "interband_onset_eV": null, "reflectance_percent": {"450 nm": 59, "550 nm": 58, "633 nm": 60, "650 nm": 60}, "permittivity_at_633_nm": {"ε1": -1.3, "ε2": 28}, "interband_ε2": {"0.5 eV": 30, "0.75 eV": 22, "1 eV": 29, "1.25 eV": 33, "1.5 eV": 33, "2 eV": 27, "3 eV": 21, "5 eV": 23}, "plasmonic_quality_−ε1/ε2_at_633_nm": 0.05, "colour_CIELAB": {"L*": 81, "a*": 1, "b*": 0, "C*": 1}, "sunlight_absorbed_by_an_opaque_piece_percent": 35, "daylight_through_a_10_nm_film_percent": 16, "width_of_hyperbolic_range_eV": 0.0, "absorption_of_a_small_sphere_in_water_um2_per_um3": {"400 to 700 nm": 10, "700 to 1350 nm": 4.1}, "mean_interband_ε2_from_800_to_2500_nm": 29}, "ground_state": {"method": "r²SCAN", "program": "dft", "energy_above_hull_meV_per_atom": 25, "magnetic_order": "none"}, "notes_on_the_results": {"notes": ["The free electrons' plasma energy is 7.27 eV (7.4 along a, 7.2 along b and 7.3 along c). The mean ε₁ first rises through zero at 2.18 eV, but with an ε₂ of 27 that is too damped to count as a plasmon. The lowest zero that is sharp, or has little loss, is the plasmon at 10.82 eV.", "Up to 8 eV, the mean ε₂ of the transitions between bands has local peaks of 34 at 1.4 eV and 24 at 4.7 eV. It is already over 1 at 0.3 eV, the lowest energy that is looked at, so no onset is given. A clear window, in which it stays under 1 just above the plasmon, is looked for only where the plasmon lies under 5 eV.", "The absorption of a small sphere of it in water has no strong, clear peak between 0.5 and 5 eV, but rises to 23 μm² per μm³ by 5 eV. The sphere's plasmon needs ε₁ near −3.5 and a small ε₂.", "From 2.07 eV to 2.63 eV, ε₁ is negative for one polarisation and positive for another, and that is the widest of several such stretches. But to count as hyperbolic it has to be larger in size than ε₂ in both, and no such range is 0.05 eV wide. Within that stretch it comes nearest at 2.58 eV, where ε is 0.63 + 27i along a, −0.56 + 26i along b and −0.21 + 26i along c."]}, "run_times": {"this_property": ["r²SCAN single point with independent-particle optics (12 atoms, 320 k-points, 80-point k-mesh for the optics, 203 bands, k·p interpolation between the k-points): 2.4 min on 4 vCPUs (Intel Xeon)."]}}